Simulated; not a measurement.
{"reaction": "[VO₂Cl(H₂O)₃] + e⁻ ⇌ [VOCl(OH)₂(H₂O)]⁻ + H₂O", "what": "Reduction of V(V) with 1 × chloride, at a net charge of 0, to V(IV), with no proton", "ligand": {"name": "chloride", "as_a_neutral_molecule": "HCl", "SMILES_without_its_movable_protons,_and_with_its_donors_numbered": "[Cl-:1]"}, "about": "An equilibrium in water at 25 °C and infinite dilution, of the sort that decides what wet etches, cleans and polishes dissolve and keep in solution. A complex here has one central atom, and is given in its lowest form found, with whatever number of bound waters that has. Ions and ligands are crossed to fill series, so many of these species would really precipitate, polymerise or react further, or form too slowly to be seen, and none of that is considered.", "series": ["Reduction of M(V) with 1 × chloride, at a net charge of 0, to M(IV), with no proton", "Reduction of V(V) with 1 × L, at a net charge of 0, to V(IV), with no proton", "Reduction of V(V) with n × chloride, at a net charge of 0, to V(IV), with no proton", "Reduction of V(V) with 1 × chloride, at a net charge of q, to V(IV), with no proton"], "method": {"solvent": "There are two models of the water, both inside a continuum. The fuller one gives each solute 12 explicit outer waters, beyond any that are bound to its centre. The other has no outer waters. The continuum has no hydrogen bonds, and hydrates small or highly charged ions too weakly, so without outer waters a reaction that neutralises charge is often too favourable by many powers of ten.", "structures": "The learned potential OrbMol-v2, with a cheap continuum and corrections from DFT, searched the number of bound waters, the donors, the protons' places, the shape and the conformation. The lowest forms were then relaxed in B3LYP-D4 by PySCF, in C-PCM water with SMD's radii, with def2-SVP on H to F, def2-TZVP on heavier atoms (less the main groups' f functions), and diffuse functions on N, chalcogens and halogens. They were ranked by their free energy in ωB97M-V, the main method, less 8 kJ/mol for each bound water, which is our estimate of its gain from outer waters. The lowest was given outer waters, as were any close second and any likely form with one or two more bound waters, which may last only among outer ones. The lowest of those was then taken, by that method and the potential's vibrations, or by DFT's own where those were in doubt. It's used in every method. The model with no outer waters uses the form from which that cluster was begun, which needn't be its own lowest. Except under its clusters, a species is described below as it is with no outer waters.", "outer_waters": "The learned potential searched about 250 arrangements of the outer waters on that form, and B3LYP-D4 relaxed the whole of the likeliest cluster in which the solute keeps its protons and ligands. Its vibrations are from one-sided differences of DFT's forces, less the potential's estimate of their anharmonic error. A solute X has the chemical potential of X(H₂O)₁₂, less that of (H₂O)₁₂ at a twelfth of the liquid's concentration. One minimum so stands for the liquid's many arrangements. Bound waters may come off as it relaxes, which leaves more than 12 outer ones, and those further ones are subtracted at water's own chemical potential. The solute's conformation isn't searched again among the waters, so it may keep an inner hydrogen bond that they would really open. A free ligand, or an ion with only water's ligands, usually has the mean of two or three independent searches. Any CCSD(T) value with outer waters is ωB97M-V's, plus what CCSD(T) changes in the reaction without them, in which each proton is for this counted as H₃O⁺ less H₂O. There is none if a species has another form among the waters.", "free_energies": "All methods share the terms for nuclear motion: a rigid rotor with B3LYP-D4's unscaled harmonic vibrations, from differences of its forces, with Grimme's free-rotor entropy for modes under about 100 cm⁻¹. Small imaginary wavenumbers, which waters' nearly free turns often give, count as real. The terms include the spin's multiplicity and the symmetry number, which for a complex and its clusters is that of its donors on the nearest ideal polyhedron, halved if it's chiral and its ligand isn't. A linear complex has the whole molecule's, if that is larger. Other forms, conformers and orbital degeneracy aren't counted. Solutes are at 1 mol/L, and water is the pure liquid.", "stand_ins": "So it searched again, with a closed-shell element standing in for the centre, for the outer waters of [VO₂Cl(H₂O)₃], and for the forms and outer waters of [VOCl(OH)₂(H₂O)]⁻. DFT relaxed both results with the real element, and the second was taken if it was clearly lower or a new form.", "energies": "Final energies are single points by PySCF, in the def2-TZVPD basis with density fitting, in SMD's continuum of water at 25 °C, with SMD18's radii for Br and I and at least 2 Å for each metal. Elements past Kr have def2's scalar-relativistic core potentials, and there is no other relativity, no spin–orbit coupling and no counterpoise correction. The second continuum is C-PCM, with 1.2 times the van der Waals radii (1.32 Å for H, and at least 2.4 Å for metals) and no surface tensions. The values in a vacuum are on the same structures. There most ions with two or more negative charges don't bind their last electrons, which only the basis holds in. Open shells are unrestricted. Several fillings of the centre's open shell were tried where its levels lie close.", "water": "With outer waters, a water molecule's chemical potential is the step from (H₂O)₁₂ to (H₂O)₁₃, by the means of about 16 searches of each. Without them, it's that of one molecule in the continuum, at 55.34 mol/L.", "protons": "With outer waters, the proton's chemical potential is calculated, as the step from (H₂O)₁₂ to H⁺(H₂O)₁₂. Without them it isn't calculated: its hydration free energy is −1112.5 kJ/mol, which Tissandier and colleagues derived from measurements (as given by Kelly, Cramer and Truhlar, J. Phys. Chem. B 111, 408).", "electrons": "The electron is at the standard hydrogen electrode, with H₂ gas at 1 bar calculated in the same method.", "properties": "Charges, spins and Wiberg's bond orders are of ωB97M-V's orbitals in SMD, in intrinsic atomic orbitals that are built on the free atoms' Hartree–Fock orbitals. The frontier levels are that calculation's too, where the lowest empty one is often a diffuse state, and the dipole is about the centre of mass.", "tests": "Of 464 species that were searched again with twice the starts, 13 came out over 14 kJ/mol lower with outer waters, which is 2.5 powers of ten in a constant, and 13 as much higher. The largest fall was 25 kJ/mol. Of 925 searches of outer waters on ions that had several, 1 ended over 25 kJ/mol above their middle one, or the lower of two. Such a stray is left out, but wouldn't be noticed in a complex with a ligand, which nearly always has only one. In 189 reactions with no outer waters, ωB97M-V/def2-QZVPPD was 2.9 kJ/mol from the main method on average (4.2% of their free energies' mean size). In 189 reactions with no outer waters, ωB97M-V by Psi4 was 0.9 kJ/mol from the main method on average (1.3% of their free energies' mean size).", "runs": "The runs below include those on rival forms, whose warnings needn't apply to the forms that are used."}, "results": [{"model": "with 12 outer waters", "equation": "[VO₂Cl(H₂O)₃] + e⁻ ⇌ [VOCl(OH)₂(H₂O)]⁻ + H₂O", "known_error": "Against 76 potentials that were measured, or follow from measured constants, ωB97M-V's values with 12 outer waters were 0.20 V off on average (34% of their mean size), with a mean error of +0.12. The other methods' average misses were: PBE0-D3(BJ) 0.19, r²SCAN-D4 0.31, CCSD(T) 0.08 (on 12). Between like-charged cases that differ only in the ion or the ligand, the 104 changes were off by 35% of their measured mean size, and 96% of the 83 of 0.2 V or more had the right sign. Within one oxidation state, the 46 changes were off by 14% of their measured mean size, and 100% of the 35 of 0.2 V or more had the right sign. The check of ωB97M-V, whose marks were 0.3 V, 50% and 85%, was passed. For the 5 with this case's charges, the mean error was +0.05, with a standard deviation of 0.33. For the 6 with this ligand, the mean error was +0.02, with a standard deviation of 0.19. Too few have this ion to give an error for those.", "scatter": "Independent searches of one solute's outer waters scatter by about 6 kJ/mol, which here is a standard deviation of about 0.08 in the value.", "standard potential against the hydrogen electrode, in V": {"ωB97M-V": 0.94, "PBE0-D3(BJ)": 0.94, "r²SCAN-D4": 0.41}, "agreement": "The 3 methods agree in sign, and span 0.53, or 56% of ωB97M-V's value. They share the structures and the model of the water, whose errors aren't in that spread."}, {"model": "with no outer waters", "equation": "[VO₂Cl(H₂O)₃] + e⁻ ⇌ [VOCl(OH)₂(H₂O)]⁻ + H₂O", "known_error": "Against 76 potentials that were measured, or follow from measured constants, ωB97M-V's values with no outer waters were 0.47 V off on average (83% of their mean size), with a mean error of +0.43. The other methods' average misses were: PBE0-D3(BJ) 0.36, r²SCAN-D4 0.27, LC-ωPBE-D3(BJ) 0.44, CCSD(T) 0.29 (on 12). Between like-charged cases that differ only in the ion or the ligand, the 104 changes were off by 29% of their measured mean size, and 99% of the 83 of 0.2 V or more had the right sign. Within one oxidation state, the 46 changes were off by 18% of their measured mean size, and 100% of the 35 of 0.2 V or more had the right sign. The check of ωB97M-V, whose marks were 0.3 V, 50% and 85%, was missed. For the 5 with this case's charges, the mean error was +0.32, with a standard deviation of 0.23. For the 6 with this ligand, the mean error was +0.51, with a standard deviation of 0.38. Too few have this ion to give an error for those.", "standard potential against the hydrogen electrode, in V": {"ωB97M-V": 1.02, "PBE0-D3(BJ)": 0.79, "r²SCAN-D4": 0.27, "LC-ωPBE-D3(BJ)": 0.87}, "agreement": "The 4 methods agree in sign, and span 0.75, or 74% of ωB97M-V's value. They share the structures and the model of the water, whose errors aren't in that spread.", "in_another_continuum": {"ωB97M-V in C-PCM": 1.02}}], "free_energy's_parts_kJ_per_mol, with H₂ as the reductant": {"ωB97M-V energy in a vacuum": 1225.6, "ωB97M-V SMD solvation": -154.7, "the protons' cited hydration": -1112.5, "B3LYP-D4 nuclear motion, with spin and symmetry": -56.4, "total with no outer waters": -98.0, "ωB97M-V change to the model with outer waters": 7.2, "total with 12 outer waters": -90.8}, "species": [{"species": "[VO₂Cl(H₂O)₃]", "spin": "singlet", "coordination_number": 6, "shape": "distorted octahedral", "opposite_each_other": ["Cl and H₂O", "H₂O and O", "H₂O and O"], "bonds_to_the_centre": [{"donor": "Cl", "B3LYP-D4_lengths_Å": [2.32], "ωB97M-V_bond_orders": [0.6]}, {"donor": "O", "B3LYP-D4_lengths_Å": [1.609, 1.61], "ωB97M-V_bond_orders": [1.9, 1.89]}, {"donor": "H₂O", "B3LYP-D4_lengths_Å": [2.108, 2.291, 2.329], "ωB97M-V_bond_orders": [0.29, 0.17, 0.15]}], "ωB97M-V_charges_e": {"V": 1.31, "Cl": -0.55, "H₂O, on average": 0.13, "O, on average": -0.58}, "most_positive_proton": {"on": "O", "ωB97M-V_charge_e": 0.443, "B3LYP-D4_bond_length_Å": 0.972}, "ωB97M-V_levels_eV": {"highest filled": -10.284, "lowest empty": -0.135}, "ωB97M-V_dipole_D": 13.92, "ωB97M-V_SMD_solvation_energy_kJ_per_mol": -169.4, "B3LYP-D4_zero_point_energy_kJ_per_mol": 215.9, "symmetry_number": 1, "searched": {"relaxations by the learned potential": 264, "constitutions ranked by DFT": 15, "forms that DFT began to relax": 6}, "other_forms": [{"form": "[VOCl(OH)₂]", "spin": "singlet", "shape": "tetrahedral", "donors": {"Cl": 1, "O": 1, "OH": 2}, "free_energy_above_it_with_no_outer_waters_kJ_per_mol": {"ωB97M-V": -21.8, "PBE0-D3(BJ)": -34.4, "r²SCAN-D4": -25.8, "LC-ωPBE-D3(BJ)": -27.3}}, {"form": "[VO₂Cl(H₂O)₂]", "spin": "singlet", "shape": "trigonal bipyramidal", "donors": {"Cl": 1, "H₂O": 2, "O": 2}, "free_energy_above_it_with_no_outer_waters_kJ_per_mol": {"ωB97M-V": 2.9, "PBE0-D3(BJ)": -1.6, "r²SCAN-D4": 4.3, "LC-ωPBE-D3(BJ)": -1.1}}], "B3LYP-D4_harmonic_wavenumbers_cm⁻¹": "73 113 131 147 159 162 190 191 207 233 248 274 277 312 360 419 434 462 517 568 582 696 939 1005 1556 1567 1585 3726 3748 3756 3804 3826 3834", "B3LYP-D4_atoms_Å": "V 0.000 0.000 0.000; Cl -2.097 0.536 -0.833; O 1.783 0.322 1.076; O -0.698 1.395 1.730; O -0.335 -1.322 0.855; O 0.727 -0.503 -1.345; O 0.635 2.135 -0.533; H 2.121 1.230 0.984; H 0.127 2.835 -0.093; H -1.667 1.437 1.787; H 1.742 0.136 2.029; H -0.405 1.092 2.604; H 0.586 2.329 -1.482", "forms_compared_with_outer_waters": {"about": "Each is from its own search, and as DFT left it. Their free energies are by ωB97M-V and the learned potential's vibrations, and are unsure by about 10 kJ/mol. ", "forms": [{"form": "[VO₂Cl(H₂O)₃]", "spin": "singlet", "shape": "octahedral", "donors": {"Cl": 1, "H₂O": 3, "O": 2}, "free_energy_kJ_per_mol": 0}, {"form": "[VOCl(OH)₂]", "spin": "singlet", "shape": "tetrahedral", "donors": {"Cl": 1, "O": 1, "OH": 2}, "free_energy_kJ_per_mol": 3}]}, "its_clusters_with_outer_waters": [{"hydrogen_bonds_given_to_the_outer_waters": 5, "hydrogen_bonds_taken_from_them": 4, "ωB97M-V_charge_on_them_e": 0.2, "B3LYP-D4_bonds_to_the_centre_Å": {"Cl": [2.392], "O": [1.614, 1.62], "H₂O": [2.051, 2.172, 2.309]}, "ωB97M-V_chemical_potential_less_that_with_no_outer_waters_kJ_per_mol": -3.4}], "the_first_cluster's_B3LYP-D4_atoms_Å": "V 0.000 0.000 0.000; Cl -1.776 1.437 -0.707; O 1.711 -0.663 0.916; O -0.093 1.311 1.898; O -0.933 -1.116 0.712; O 0.377 -0.588 -1.455; O 1.279 1.731 -0.295; H 2.566 -0.278 0.568; H 1.177 2.393 0.402; H -1.020 1.463 2.203; H 1.719 -0.591 1.908; H 0.383 0.878 2.642; H 1.477 2.211 -1.141; O 1.445 -0.262 3.544; H 2.163 0.017 4.131; H 0.831 -0.831 4.084; O 4.028 0.273 -0.088; H 4.081 -0.086 -1.018; H 4.787 -0.110 0.378; O -0.831 4.338 0.428; H -0.109 4.216 1.066; H -1.042 3.431 0.123; O -2.379 -1.023 3.082; H -2.604 -0.073 3.114; H -1.881 -1.106 2.238; O -2.766 1.735 2.442; H -2.968 1.572 1.504; H -2.850 2.716 2.538; O 4.477 2.908 -1.008; H 4.560 3.525 -0.265; H 4.337 2.026 -0.592; O -0.427 -1.652 4.868; H -0.331 -2.616 4.841; H -1.183 -1.448 4.256; O -2.866 4.481 2.391; H -2.171 4.561 1.699; H -2.499 4.931 3.167; O 2.111 3.130 -2.423; H 1.617 3.971 -2.262; H 2.987 3.210 -1.976; O 1.785 0.602 -3.548; H 1.862 1.539 -3.263; H 1.222 0.191 -2.857; O 4.070 -0.580 -2.643; H 4.833 -0.230 -3.126; H 3.279 -0.132 -3.044; O 0.516 5.290 -1.856; H 0.038 5.019 -1.038; H 0.963 6.118 -1.623"}, {"species": "[VOCl(OH)₂(H₂O)]⁻", "spin": "doublet", "spins_tried": ["doublet"], "ωB97M-V_⟨S²⟩": 0.762, "coordination_number": 5, "shape": "trigonal bipyramidal", "opposite_each_other": ["Cl and H₂O"], "bonds_to_the_centre": [{"donor": "Cl", "B3LYP-D4_lengths_Å": [2.392], "ωB97M-V_bond_orders": [0.5]}, {"donor": "O", "B3LYP-D4_lengths_Å": [1.618], "ωB97M-V_bond_orders": [1.85]}, {"donor": "OH", "B3LYP-D4_lengths_Å": [1.892, 1.893], "ωB97M-V_bond_orders": [0.64, 0.64]}, {"donor": "H₂O", "B3LYP-D4_lengths_Å": [2.143], "ωB97M-V_bond_orders": [0.26]}], "ωB97M-V_charges_e": {"V": 1.35, "Cl": -0.65, "O": -0.7, "OH, on average": -0.58, "H₂O": 0.15}, "ωB97M-V_spin_on_the_centre": 1.1, "most_positive_proton": {"on": "O", "ωB97M-V_charge_e": 0.433, "B3LYP-D4_bond_length_Å": 0.972}, "ωB97M-V_levels_eV": {"highest filled": -9.163, "lowest empty": 0.733}, "ωB97M-V_dipole_D": 6.76, "ωB97M-V_SMD_solvation_energy_kJ_per_mol": -293.3, "B3LYP-D4_zero_point_energy_kJ_per_mol": 143.8, "symmetry_number": 1, "searched": {"relaxations by the learned potential": 264, "constitutions ranked by DFT": 12, "forms that DFT began to relax": 12}, "other_forms": [{"form": "[VOCl(OH)₂]⁻", "spin": "doublet", "shape": "tetrahedral", "donors": {"Cl": 1, "OH": 2, "O": 1}, "free_energy_above_it_with_no_outer_waters_kJ_per_mol": {"ωB97M-V": 16.9, "PBE0-D3(BJ)": 11.0, "r²SCAN-D4": 16.2, "LC-ωPBE-D3(BJ)": 12.9}}], "B3LYP-D4_harmonic_wavenumbers_cm⁻¹": "91 95 138 197 199 213 250 251 278 316 354 363 463 557 571 614 709 727 966 1567 3736 3789 3791 3812", "B3LYP-D4_atoms_Å": "V 0.000 0.000 0.000; Cl -0.639 2.253 -0.488; O -1.361 -0.581 0.656; O 1.313 0.631 1.208; O 0.248 -0.333 -1.846; O 1.142 -1.805 0.176; H 1.265 1.585 1.371; H -0.064 0.386 -2.415; H 1.944 -1.684 0.712; H 1.444 -2.145 -0.683", "its_clusters_with_outer_waters": [{"hydrogen_bonds_given_to_the_outer_waters": 3, "hydrogen_bonds_taken_from_them": 7, "ωB97M-V_charge_on_them_e": -0.25, "B3LYP-D4_bonds_to_the_centre_Å": {"Cl": [2.412], "O": [1.624], "OH": [1.887, 1.911], "H₂O": [2.059]}, "ωB97M-V_chemical_potential_less_that_with_no_outer_waters_kJ_per_mol": -12.3}], "the_first_cluster's_B3LYP-D4_atoms_Å": "V 0.000 0.000 0.000; Cl -0.370 2.342 0.444; O -0.966 -0.644 1.135; O 1.814 0.307 0.517; O -0.674 0.186 -1.753; O 0.663 -1.808 -0.729; H 1.953 1.213 0.835; H -1.125 1.008 -2.052; H 1.294 -2.349 -0.180; H 0.904 -1.930 -1.677; O 1.209 -2.320 -3.412; H 1.444 -1.394 -3.640; H 0.228 -2.339 -3.516; O 3.563 -0.169 -1.558; H 3.602 -1.147 -1.633; H 2.967 -0.004 -0.787; O 3.492 -3.029 -1.831; H 2.709 -2.974 -2.416; H 3.126 -3.307 -0.971; O -1.805 2.358 -3.101; H -2.165 3.002 -2.455; H -0.933 2.719 -3.384; O -2.806 3.886 -0.967; H -2.114 3.478 -0.406; H -2.599 4.834 -0.960; O 0.798 3.080 -3.848; H 0.906 3.290 -4.788; H 1.182 2.174 -3.740; O -1.507 -1.892 -3.252; H -1.934 -1.522 -4.038; H -1.257 -1.102 -2.695; O -0.101 -3.037 2.405; H -0.436 -2.219 1.977; H -0.808 -3.688 2.282; O 1.565 0.480 -3.373; H 2.333 0.336 -2.766; H 0.773 0.367 -2.790; O 3.551 -1.203 1.918; H 2.924 -0.614 1.418; H 4.413 -1.063 1.498; O -3.204 -0.756 2.773; H -2.923 -1.316 3.512; H -2.415 -0.712 2.188; O 2.195 -3.323 0.857; H 1.417 -3.397 1.459; H 2.774 -2.648 1.292"}], "run_times": ["a search by a learned potential (OrbMol-v2, with a cheap continuum), with single points by B3LYP-D4 in C-PCM water in PySCF, 2 runs (3 to 13 atoms): 18 to 118 s each on 8 vCPUs (AMD EPYC).", "relaxation of the likeliest forms by B3LYP-D4 in C-PCM water, in PySCF, 3 runs (13 atoms): 223 to 561 s each on 8 vCPUs (AMD EPYC, Intel Xeon).", "a search by a learned potential (OrbMol-v2, with a cheap continuum), with single points and forces by B3LYP-D4 in C-PCM water in PySCF, 2 runs (13 to 16 atoms): 160 to 293 s each on 8 vCPUs (AMD EPYC, Intel Xeon).", "relaxation of the likeliest forms by B3LYP-D4 in C-PCM water, in PySCF (3 atoms): 17 s on 4 vCPUs (AMD EPYC).", "vibrations by B3LYP-D4 in C-PCM water, in PySCF, 5 runs (2 to 10 atoms): 5 to 216 s each on 4 vCPUs (AMD EPYC, Intel Xeon).", "def2-TZVPD single points in PySCF, in four functionals in SMD water, and in ωB97M-V also in C-PCM and a vacuum, 11 runs (2 to 13 atoms): 5 to 397 s each on 4 vCPUs (AMD EPYC).", "vibrations by B3LYP-D4 in C-PCM water, in PySCF, 2 runs (10 to 13 atoms): 166 to 275 s each on 16 vCPUs (AMD EPYC, Intel Xeon).", "a search for forms with more bound waters by a learned potential (OrbMol-v2, with a cheap continuum), with single points by B3LYP-D4 in C-PCM water in PySCF, 2 runs (13 to 16 atoms): 36 to 72 s each on 8 vCPUs (Intel Xeon).", "a search of outer waters by a learned potential (OrbMol-v2, with a cheap continuum), 3 runs (43 to 49 atoms): 649 to 989 s each on 32 vCPUs (AMD EPYC, Intel Xeon).", "relaxation with outer waters by B3LYP-D4 in C-PCM water, in PySCF, 6 runs (43 to 49 atoms): 516 to 1,197 s each on 16 vCPUs (AMD EPYC, Intel Xeon).", "a search of outer waters by a learned potential (OrbMol-v2, with a cheap continuum), with a closed-shell stand-in for the centre, 3 runs (43 to 49 atoms): 948 to 1,126 s each on 32 vCPUs (AMD EPYC).", "def2-TZVPD single points in PySCF, in three functionals in SMD water, 3 runs (43 to 49 atoms): 826 to 1,166 s each on 16 vCPUs (AMD EPYC).", "vibrations with outer waters by B3LYP-D4 in C-PCM water, in PySCF, 4 runs (46 to 49 atoms): 1,550 to 2,268 s each on 32 vCPUs (AMD EPYC).", "a search by a learned potential (OrbMol-v2, with a cheap continuum and a closed-shell stand-in for the centre), with single points and forces by B3LYP-D4 in C-PCM water in PySCF (13 atoms): 218 s on 8 vCPUs (AMD EPYC).", "relaxation by B3LYP-D4 in C-PCM water, in PySCF (2 atoms): 17 s on 4 vCPUs (AMD EPYC)."]}